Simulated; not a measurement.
{"material": "amorphous As₃₈Ge₁₃Se₄₉", "family": "selector and phase-change alloys", "design": {"base": "Se", "second": "As", "second_percent": 38, "third": "Ge", "third_percent": 13, "fourth": null, "fourth_percent": 0}, "nominal_atomic_percent": {"As": 38.0, "Ge": 13.0, "Se": 49.0}, "method": "One cell of this glass, which learned potentials quenched from the melt and DFT then relaxed. One cell's values scatter about the glass's. The melts were cooled under a load, which was chosen to bring six trial glasses near their measured densities. So fast a quench leaves more disorder than a real glass has, and the composition may really crystallise or unmix. VASP then calculated the cells in r²SCAN+rVV10 at one k-point, without spin. A cell counts as relaxed if no force is over 0.15 eV/Å. A learned potential proposes how the ions follow a strain or a field, and directions in which it slides are pinned. That can leave one cell's modulus a fifth too high. The moduli are Voigt's averages, an upper bound. Neighbours are counted within 0.4 Å of the sum of their covalent radii but not across four-membered rings, and their means are over the atoms. The mean bond length averages each kind of bond's median. The formation energy is from the elements' crystals and molecules, whose runs had their own cutoff and k-meshes, with no correction. The electrons' responses are plain r²SCAN's. The spectrum is of independent electrons on a finer mesh, with the empty bands raised by HSE06's shift. Tauc's line is fitted where α is 100,000 to 400,000 per cm. The index is at 1550 nm, from that spectrum alone. The index leaves out the defects' absorption, below the Tauc gap or under 0.25 eV in r²SCAN. A nearly gapless cell's index can be a fifth from the others'.", "check_against_measurements": {"summary": "Against measurements on chalcogenide films and glasses, this method's mean error, and its root-mean-square error in a change, were: density 3% low and 4% (32 cases, and 1 with no value); Young's modulus 14% low and 20% (32 cases); index 7% high and 11% (18 cases); dielectric constant κ 4% high and 24% (8 cases, and 2 with no value); Tauc gap 22% low and 29% (27 cases). Over amorphous materials of all sorts, they were 1% high and 2% for 50 bond lengths, and 1% high and 13% for 53 coordination numbers. Between like materials the Tauc gap did no better than predicting no change. There were too few cases to judge dielectric constant κ. No formation energy or thermal conductivity was compared.", "properties": {"density": {"bar": "met", "least_change_taken_as_resolved": "10%"}, "Young's modulus": {"bar": "missed, with an error in a change of 20%, against a bar of 13% and 44% for predicting no change", "least_change_taken_as_resolved": "22%"}, "refractive index": {"bar": "missed, with an error in a change of 11%, against a bar of 3.5% and 22% for predicting no change", "least_change_taken_as_resolved": "13%"}, "mean bond length": {"bar": "missed, with an error in a change of 2.7% among films, against a bar of 2% and 22% for predicting no change", "least_change_taken_as_resolved": "4%"}, "mean coordination number": {"bar": "missed, with an error in a change of 13% (15% among films), against a bar of 10% and 69% for predicting no change", "least_change_taken_as_resolved": "17%"}}, "failed": {"Tauc gap, between like materials": "an error in a change of 29%, against a bar of 9% and 24% for predicting no change"}}, "atoms_in_the_cell": {"As": 38, "Ge": 13, "Se": 49}, "density_g_per_cm3": 4.326, "youngs_modulus_gpa": 14.554, "mean_coordination": 2.64, "mean_bond_length_angstrom": 2.425, "formation_energy_ev_per_atom": -0.071, "static_dielectric_constant": 9.932, "refractive_index": 2.812, "tauc_gap_ev": 1.476, "bulk_modulus_gpa": 13.526, "shear_modulus_gpa": 5.51, "electronic_dielectric_constant": 7.482, "hse06_gap_between_levels_at_gamma_ev": 0.955, "failures": [], "structure_from_the_learned_potential": {"cubic_cell_side_angstrom": 14.315, "positions_angstrom": {"As": [[14.019, 7.621, 6.725], [14.315, 0.27, 13.412], [3.185, 13.469, 1.579], [4.605, 12.285, 14.21], [8.008, 13.535, 9.965], [10.806, 5.201, 14.214], [5.847, 2.964, 10.387], [4.172, 10.493, 9.082], [11.448, 13.312, 12.157], [7.388, 5.029, 2.798], [12.717, 4.277, 12.97], [7.32, 0.4, 7.905], [1.128, 12.718, 0.328], [1.492, 12.876, 7.322], [6.6, 6.906, 4.232], [5.043, 4.599, 2.021], [9.464, 9.078, 4.17], [2.118, 5.22, 13.564], [0.126, 6.674, 4.394], [3.97, 12.793, 8.079], [12.551, 9.797, 11.671], [10.556, 0.69, 3.062], [10.699, 12.705, 8.164], [2.678, 9.647, 14.315], [2.612, 2.752, 13.863], [2.546, 11.71, 12.916], [6.881, 6.263, 8.814], [4.988, 5.828, 5.728], [5.636, 5.376, 10.722], [9.203, 13.865, 6.515], [8.19, 3.026, 9.658], [9.056, 4.858, 11.109], [11.033, 0.892, 0.648], [0.844, 4.205, 2.656], [11.081, 7.788, 11.928], [5.169, 2.792, 8.008], [6.643, 4.535, 7.038], [12.567, 5.938, 11.085]], "Ge": [[3.367, 5.423, 9.829], [5.766, 13.346, 11.009], [5.402, 7.506, 13.828], [5.09, 7.441, 7.611], [1.596, 11.755, 4.361], [12.469, 0.849, 6.241], [11.174, 9.045, 8.414], [8.243, 12.189, 2.761], [7.653, 9.212, 0.81], [14.224, 3.884, 6.327], [7.278, 1.535, 2.452], [12.787, 3.512, 3.162], [0.141, 9.151, 2.44]], "Se": [[10.313, 1.687, 6.669], [1.94, 8.158, 3.65], [9.079, 1.13, 10.884], [8.568, 7.288, 5.552], [13.83, 11.26, 3.369], [10.583, 11.15, 11.568], [13.222, 9.74, 9.365], [9.779, 10.677, 7.351], [1.417, 1.675, 12.081], [8.071, 11.527, 0.488], [12.712, 7.64, 3.038], [1.715, 10.637, 6.475], [9.391, 8.072, 1.949], [11.056, 4.613, 9.81], [1.653, 13.983, 5.209], [0.313, 9.143, 0.081], [13.781, 13.157, 11.526], [7.795, 3.087, 4.184], [6.635, 13.792, 3.48], [11.632, 7.512, 6.661], [9.341, 3.617, 13.153], [5.546, 5.122, 14.016], [5.666, 9.756, 7.353], [5.61, 10.965, 10.971], [12.933, 1.032, 3.75], [3.549, 8.25, 12.534], [12.178, 4.465, 5.244], [9.699, 8.148, 10.048], [5.824, 13.257, 6.651], [5.149, 2.243, 1.652], [3.006, 3.732, 8.188], [7.505, 8.241, 12.961], [0.187, 5.582, 7.924], [10.517, 12.622, 3.397], [3.043, 7.543, 8.811], [5.447, 8.68, 1.566], [1.479, 5.191, 11.249], [1.256, 2.127, 1.457], [14.185, 5.586, 0.016], [3.841, 14.245, 9.892], [11.576, 12.915, 0.219], [10.732, 3.961, 2.04], [8.572, 0.742, 0.563], [5.398, 14.295, 13.149], [3.423, 11.426, 2.912], [7.468, 10.445, 4.179], [1.669, 3.372, 4.789], [14.047, 1.902, 7.634], [12.626, 12.845, 6.619]]}}, "structure_relaxed_by_dft": {"cubic_cell_side_angstrom": 14.326, "positions_angstrom": {"As": [[13.958, 7.438, 6.698], [0.053, 0.334, 13.465], [3.189, 13.447, 1.558], [4.595, 12.277, 14.148], [8.009, 13.522, 10.029], [10.652, 5.378, 14.046], [5.795, 2.972, 10.368], [4.216, 10.479, 9.259], [11.471, 13.384, 12.311], [7.414, 5.125, 2.74], [12.638, 4.411, 12.888], [7.332, 0.338, 7.935], [1.149, 12.703, 0.301], [1.594, 12.748, 7.44], [6.555, 6.96, 4.228], [5.046, 4.65, 2.015], [9.434, 9.175, 4.18], [2.102, 5.179, 13.438], [0.012, 6.617, 4.301], [4.039, 12.74, 8.197], [12.607, 9.834, 11.611], [10.791, 0.617, 3.337], [10.565, 12.525, 8.296], [2.688, 9.743, 14.192], [2.683, 2.725, 13.8], [2.523, 11.821, 12.8], [6.817, 6.288, 8.854], [4.992, 5.827, 5.733], [5.516, 5.387, 10.716], [9.222, 13.764, 6.548], [8.177, 3.004, 9.655], [9.034, 4.823, 11.106], [11.135, 0.999, 0.916], [0.767, 4.266, 2.507], [11.06, 7.905, 11.966], [5.192, 2.798, 7.971], [6.694, 4.574, 7.06], [12.556, 6.096, 11.019]], "Ge": [[3.277, 5.394, 9.741], [5.796, 13.411, 11.09], [5.401, 7.529, 13.806], [5.035, 7.449, 7.625], [1.687, 11.825, 4.376], [12.558, 0.54, 6.326], [11.098, 8.928, 8.36], [8.222, 12.263, 2.85], [7.615, 9.313, 0.83], [14.16, 3.678, 6.095], [7.357, 1.609, 2.489], [12.649, 3.305, 2.661], [0.193, 9.298, 2.499]], "Se": [[10.432, 1.507, 6.751], [1.886, 8.178, 3.733], [9.061, 1.149, 10.949], [8.533, 7.355, 5.532], [13.951, 11.492, 3.296], [10.641, 11.215, 11.697], [13.138, 9.751, 9.269], [9.657, 10.543, 7.313], [1.498, 1.579, 12.028], [8.029, 11.643, 0.553], [12.708, 7.865, 3.05], [1.723, 10.575, 6.408], [9.353, 8.165, 1.939], [11.06, 4.696, 9.781], [1.765, 13.987, 5.405], [0.357, 9.168, 0.116], [13.773, 13.224, 11.591], [7.965, 3.221, 4.129], [6.693, 13.925, 3.598], [11.561, 7.338, 6.641], [9.345, 3.526, 13.104], [5.628, 5.151, 14.019], [5.652, 9.761, 7.46], [5.689, 11.0, 11.091], [13.105, 0.449, 3.995], [3.52, 8.232, 12.486], [12.16, 4.192, 4.973], [9.635, 8.253, 10.107], [5.842, 13.181, 6.713], [5.162, 2.285, 1.801], [3.026, 3.767, 8.013], [7.508, 8.33, 12.978], [0.024, 5.333, 7.81], [10.491, 12.531, 3.508], [2.931, 7.518, 8.727], [5.409, 8.697, 1.546], [1.418, 4.973, 11.147], [1.35, 2.133, 1.39], [14.206, 5.576, 14.291], [3.873, 14.274, 9.944], [11.694, 13.042, 0.364], [10.915, 4.98, 2.017], [8.647, 0.833, 0.642], [5.467, 0.018, 13.235], [3.478, 11.408, 2.913], [7.385, 10.467, 4.175], [1.681, 3.421, 4.654], [14.094, 1.794, 7.596], [12.628, 12.602, 6.986]]}}, "run_times": ["melt and quench on a learned NEP in LAMMPS, and an anneal on PET-MAD-S 1.6, 6 runs (100 atoms): 916 to 1,405 s each on 4 vCPUs (AMD EPYC).", "r²SCAN+rVV10 relaxation in VASP, 6 runs (100 atoms): 507 to 1,297 s each on 16 vCPUs (AMD EPYC).", "r²SCAN response to a field in VASP, 4 runs (100 atoms): 1,779 to 2,927 s each on 16 vCPUs (AMD EPYC).", "r²SCAN+rVV10 force constants in VASP, 4 runs (100 atoms): 443 to 632 s each on 16 vCPUs (AMD EPYC, Intel Xeon).", "r²SCAN+rVV10 elastic constants in VASP, 6 runs (100 atoms): 729 to 986 s each on 16 vCPUs (AMD EPYC, Intel Xeon).", "HSE06 levels in VASP, 4 runs (100 atoms): 182 to 375 s each on 16 vCPUs (AMD EPYC).", "r²SCAN optical spectrum in VASP, 4 runs (100 atoms): 361 to 539 s each on 16 vCPUs (AMD EPYC, Intel Xeon)."]}